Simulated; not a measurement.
{"formula": "Pb2SICl", "space_group": "P3m1", "property": "refractive index and optical absorption", "method": {"name": "r²SCAN+rVV10 by independent particles, moved to HSE06's gap, without excitons, local fields, phonons or spin–orbit coupling", "program": "dft", "known_error": "In our tests on 54 crystals with direct gaps over 1.2 eV, it missed the refractive index measured below the gap by 3% on average, while Abbe numbers were about a quarter too high, and absorption near the edge was often only half the measured."}, "notes": ["If p, d or f levels of Pb and I form a band edge, spin–orbit coupling mixes them, which can shrink the spread between polarisations.", "The onsets share the error of HSE06's gap. In our tests on ten halides of Tl or Pb, HSE06 without spin–orbit coupling missed the measured gap by 0.3 eV on average, either way.", "In our tests on five halides of Tl or Pb, HSE06's gap with the coupling was 0.4 to 1.0 eV narrower than the measured one.", "The remaining notes are on the crystal's structure and ground state.", "Without spin–orbit coupling, the gap in r²SCAN+rVV10 of a compound of Pb, Bi or Po can be far wider than the real one, as it is in PbTe and Bi₂Te₃.", "With spin–orbit coupling a gap in r²SCAN+rVV10 is usually too narrow, so it needn't be nearer the real one than the gap without."], "caution": "Some of these results are doubtful; see the notes after them.", "values": {"refractive_index_at_long_wavelengths": 2.53, "electronic_permittivity": 6.42, "refractive_index_at_589_nm": 2.75, "refractive_index_at_589_nm_by_polarisation": {"across c": 2.74, "along c": 2.77}, "birefringence_at_long_wavelengths": 0.022, "birefringence_at_589_nm": 0.033, "abbe_number": null, "onset_of_direct_absorption_at_1_per_μm_eV": 2.89, "onset_above_band_gap_eV": 0.49, "onset_of_direct_absorption_at_10_per_μm_eV": 3.27, "direct_absorption_at_589_nm_per_μm": 0, "efficiency_of_an_ideal_solar_cell_0.5_μm_thick_by_direct_absorption_percent": 5.3}, "structure": {"cell": {"a": 4.851, "c": 7.911}, "sites": [["Pb", "1a", 0, 0, 0], ["Pb", "1b", "1/3", "2/3", 0.4494], ["S", "1a", 0, 0, 0.3434], ["I", "1c", "2/3", "1/3", 0.7283], ["Cl", "1b", "1/3", "2/3", 0.0697]], "relaxed_in": "r²SCAN+rVV10", "starting_structure": "a calculated one from the Alexandria database"}, "ground_state": {"method": "r²SCAN+rVV10", "program": "dft", "energy_above_hull_meV_per_atom": 76, "magnetic_order": "none"}, "notes_on_the_results": {"notes": ["Every transition is moved up by 0.42 eV, which makes the least direct gap 2.71 eV, as in HSE06. The band gap in HSE06 is 2.40 eV, and without phonons nothing is absorbed between the two.", "The transition across r²SCAN+rVV10's least direct gap, at A, is allowed: its Kane energy 2|p|²/m is 1.18 eV, as a mean over polarisations (0.00 across c and 3.5 along c).", "Some polarisation reaches 1 per μm at 2.74 eV, and at 3.11 eV all of them do, a spread of 0.37 eV. By axis, it is first reached at 3.11 eV across c and 2.74 eV along c.", "Up to 10 eV, the mean ε₂, smoothed by 0.1 eV, has peaks of 11 at 4.7 eV and 3.7 at 9.6 eV.", "The mean index rises by 0.2107 from 656 to 486 nm, for an Abbe number of 8.3, which doesn't count, since the crystal absorbs at or near those wavelengths.", "Sunlight (AM1.5G) offers 7.5 mA/cm² above the band gap of 2.40 eV, of which a film 500 nm thick on a mirror, with no reflection at its front, absorbs 2.8 by direct transitions. With only the radiative loss of a perfect absorber with that gap, a film's efficiency would be 5.3%. With so indirect a gap a real film also absorbs with a phonon's help, as silicon does, and could be far more efficient.", "Spin–orbit coupling, which is left out, narrows the least direct gap by 0.70 eV, and may move the onsets by as much. The absorption at 589 nm could then be much stronger. A solar cell's efficiency could be far from this one."]}, "run_times": {"this_property": ["HSE06 single point with band energies (5 atoms, 75 k-points, bands at 6 k-points): 15 s on 16 vCPUs (Intel Xeon).", "r²SCAN+rVV10 single point with independent-particle optics (5 atoms, 144 k-points, 58 bands, k·p interpolation between the k-points): 42 s on 4 vCPUs (Intel Xeon).", "r²SCAN+rVV10 single point with independent-particle optics (5 atoms, 144 k-points, 1 k-point for the optics, 11 empty bands): 27 s on 4 vCPUs (Intel Xeon).", "Together these used 8.6 vCPU-minutes."]}}